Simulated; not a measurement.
{"formula": "DyCr6Ge6", "space_group": "Amm2", "property": "Bader charges", "method": {"name": "r²SCAN, with Bader's analysis of the density", "program": "our DFT code", "known_error": "In our tests on ten compounds of lanthanides with 4f in the core, our DFT code's charge on the lanthanide was 0.03 to 0.08 e higher than VASP's, and no other element's differed by more."}, "notes": ["Sites are numbered by element in the order of the structure's list, and are given only where an element's atoms differ by 0.05 e or more.", "A Bader charge is not an oxidation state: in a salt it's usually smaller, and in an alloy it also counts how the atoms share the space.", "Our own script averages the atoms' charges, and gives any maximum of the density on a bond between two like atoms of a non-metal or metalloid to those atoms.", "Electrons between the atoms, as in an electride, count as an atom's unless the density has a maximum there.", "The remaining notes are on the crystal's structure and ground state.", "Dy is calculated as trivalent, with its 4f electrons held in the core, so their moment and levels are left out. Its PAW file is pslibrary's, regenerated with an added f projector that was set by agreement with VASP.", "r²SCAN can give a metal moments that are too large, or that the real one lacks, and can choose the wrong order.", "r²SCAN's large moments on Cr made several metals' volumes over 5% too large in our tests."], "caution": "The crystal's structure or ground state is in some doubt; see the notes after the results.", "values": {"mean_charges_e": {"Dy": 1.53, "Cr": 0.51, "Ge": -0.76}, "charges_of_unlike_sites_e": {"Ge1": -0.63, "Ge2": -1.08, "Ge3": -0.58}, "mean_basin_volumes_Å3": {"Dy": 15.9, "Cr": 12.1, "Ge": 19.4}}, "structure": {"cell": {"a": 8.279, "b": 9.365, "c": 5.289}, "sites": [["Dy", "2a", 0, 0, 0], ["Cr", "4c", 0.2527, 0, 0.4793], ["Cr", "8f", 0.2507, 0.2437, 0.2618], ["Ge", "4c", 0.3471, 0, 0.9798], ["Ge", "4d", 0, 0.1621, 0.5073], ["Ge", "4e", 0.5, 0.1646, 0.5141]], "relaxed_in": "r²SCAN", "starting_structure": "a calculated one from the Materials Project"}, "ground_state": {"method": "r²SCAN", "program": "our DFT code", "energy_above_hull_meV_per_atom": 0, "magnetic_order_without_4f_moments": "antiferromagnetic"}, "notes_on_the_results": {"notes": ["The remaining notes are on the crystal's structure and ground state.", "The crystal's relaxation began in space group P6/mmm with 13 atoms in the primitive cell, and didn't keep that symmetry.", "A non-collinear magnetic order, of which none was calculated, is likely to be lower."]}, "run_times": {"this_property": ["Our DFT code, r²SCAN single point with Bader charges (26 atoms, 224 k-points, spin-polarised): 2.2 min on 16 vCPUs (AMD EPYC)."]}}